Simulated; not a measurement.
{"formula": "TiAs", "space_group": "P6_3/mmc", "property": "phonon-limited electrical resistivity", "method": {"name": "Harmonic phonons and their coupling to the electrons by linear response in r²SCAN, without spin–orbit coupling, and then the Boltzmann equation, whose result our own script scales to the converged plasma energy", "program": "dft", "known_error": "In our tests it gave 0.35 to 1.6 times the measured resistivities of 37 compounds, and typically 0.85 times."}, "notes": ["The mesh of phonons stands for a supercell 12 Å wide. The electrons' smearing of 0.4 eV, with which the phonons were calculated, can hide a weak charge-density wave. For the sums over the Fermi surface, the phonons and their coupling were interpolated onto a much denser mesh.", "The resistivity that is given without an axis is the inverse of the conductivity's mean over directions, the mean free path is a mean too, and the plasma energy a root mean square.", "In our tests on 20 superconductors, λ in r²SCAN was typically 1.5 times the value inferred from experiment."], "caution": "Some of these results are doubtful; see the notes after them.", "values": {"resistivity_300K_microohm_cm": 37, "resistivity_by_axis_300K_microohm_cm": {"a": 33, "c": 46}, "resistivity_rise_300K_percent_per_K": 0.39, "resistivity_77K_microohm_cm": 4.0, "resistivity_of_8nm_wire_along_best_of_three_axes_300K_microohm_cm": 54, "current_weighted_mean_free_path_300K_nm": 6.7, "drude_lifetime_300K_fs": 20, "electronic_thermal_conductivity_by_wiedemann_franz_300K_W_per_m_K": 20, "plasma_energy_eV": 2.6, "plasma_energy_by_axis_eV": {"a": 2.8, "c": 2.1}, "root_mean_square_fermi_speed_1e6_m_per_s": 0.31, "states_of_both_spins_at_fermi_level_per_eV_per_atom": 0.47, "electron_phonon_coupling_lambda": 0.19, "transport_electron_phonon_coupling": 0.24, "phonon_energy_below_which_half_of_the_transport_coupling_lies_meV": 26, "phonon_energy_below_which_half_of_the_resistivity_at_77K_lies_meV": 20}, "structure": {"cell": {"a": 3.643, "c": 12.026}, "sites": [["Ti", "4f", "1/3", "2/3", 0.6175], ["As", "2a", 0, 0, 0], ["As", "2c", "1/3", "2/3", 0.25]], "relaxed_in": "r²SCAN", "starting_structure": "a calculated one from the Materials Project"}, "ground_state": {"method": "r²SCAN", "program": "dft", "energy_above_hull_meV_per_atom": 0, "magnetic_order": "none"}, "notes_on_the_results": {"notes": ["In μΩ cm, the resistivity is 1207 times the transport coupling, λ_tr, over the square of the plasma energy in eV, times 0.92 for how fully 300 K excites the phonons, and times 0.91 for the rest: the current favours the states that scatter least, and the bands change within kT of the Fermi level. The rise with temperature and the value at 77 K are by Ziman's formula, which at 77 K lay 10 to 80% above the full Boltzmann equation in our tests.", "The wire is a square one along a, the best of three directions at right angles, whose walls scatter every electron diffusely. Wires in other directions may differ: in our two tests on cubic metals, they gave up to 7% more in NiAl, and about twice as much in ReO₃.", "The mean free path isn't scaled to the converged plasma energy, and its convergence with the mesh for the Fermi surface wasn't checked. With an eighth of the points on the mesh for the Fermi surface, the resistivity comes out 2% lower, and changes by up to 2% along single directions, and the wire's differs by 1%. The full mesh's density of states is within 3% of the converged one. The phonons' own mesh wasn't refined. At q = (0, 0, 0.5) and q = (0.5, 0, 0.5) in the reciprocal axes of the cell that is given, where a distortion would double the primitive cell, the phonons are merely interpolated, so an instability there could be missed."]}, "run_times": {"this_property": ["r²SCAN single point, 2 runs (8 atoms): 4 s (98 k-points) and 10 s (784 k-points) on 4 vCPUs.", "r²SCAN relaxation (8 atoms, 300 k-points, 2 steps): 10 s on 4 vCPUs (Intel Xeon Platinum 8259CL).", "r²SCAN DFPT electron–phonon coupling with its ground state, Boltzmann resistivity and Eliashberg equations (8 atoms, 432 k-points, 16-point q-mesh, 8,192-point fine k- and q-mesh): 10 min on 60 vCPUs (AMD EPYC).", "Together these used 10 vCPU-hours."]}}